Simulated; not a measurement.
{"film": "amorphous Ga₂O₃", "defect": "a doubly ionised oxygen vacancy", "series": "Oxygen vacancies in whole cells of amorphous In–Ga–Zn oxides, from film to film", "method": "Plane-wave PAW DFT in our DFT code, at the one k-point (¼, ¼, ¼) and at the film's own fixed lattice. r²SCAN found the structures, with the middle of a smooth cutoff at 330 eV in the searches and then at 540 eV. HSE06, DD-PBE0 and HISS are single points at those structures, at 510 eV. DD-PBE0 has 1/ε∞ = 0.307 of exact exchange, by the film's calculated ε∞, and HISS is a double range-separated hybrid. An even number of electrons was relaxed without spin, and then tested for a lower magnetic state in r²SCAN, but not in the hybrids. \"HSE06, relaxed\" has each structure converged again in HSE06. The search alone was at the k-point (½, ½, ½). A site is named by the metals about its O in the perfect film. A vacancy's site is the O's place that is left over when all O are matched to those by the least movement. The vacancy was relaxed at every O, and again with each near O halfway into it. Further starts came from a learned potential, which relaxed nine hard shakes at every O, and annealed the 16 lowest sites for 16 ps at up to 900 K. The neutral vacancy was relaxed at every O and about the lowest ionised forms, with metals drawn together, but had no anneal of its own, which may raise the level. A neutral form counts only if it keeps its electrons, though one that gives them to the conduction band may lie lower. A minimum or a hop wasn't kept if its atoms that move over 0.5 Å (16 or more, for a neutral form) form a chain across the cell, and so join their own images. A glass can relax for good when it's disturbed. So at low or limiting minima the defect was undone and the film relaxed, and any gain of over 0.05 eV was added back there, and at each minimum that is nearer to that film than to the first. That test can miss a gain, so a low site may still owe some of its depth to one. It can also find a gain that a form hadn't taken, which puts that form too high. A vacancy's O was put back in its own place and in other holes, 24 of them for the lowest sites. A minimum's chain across the cell was counted from the first film. But once the search had ended, up to two refused minima of charge +2 were tested further, if they lay over 0.05 eV under the lowest and had no chain as counted from a film that had relaxed for good. Each was kept if it stayed that low after more tests for a gain, and also after allowing for its change against plain vacancies in a cell four times as large. A gain that those tests found was also added back at any kept minimum that is nearer to its film than to every earlier one. The table's energies are r²SCAN single points at 540 eV on the search's structures. An O's lowest minimum may also be one that the search for hops came upon, and the low sites were searched hardest. The cell's lowest were relaxed again at 540 eV. A linear fit of ours, of the hybrids' energies to interatomic distances, then picked any further minima of charge +2 that a hybrid might put under the lowest, and up to three of those were converged too. One was passed over if it lay in another relaxed film, or if its own or a neighbour's undoing showed a gain in r²SCAN, or by that fit one of over half its depth in a hybrid. No value is the fit's. A formation energy has the Fermi level at the same method's conduction edge, with the atoms at rest, counts O from ½O₂ and H from ½H₂, and has Kumagai and Oba's correction for a charge's images, as the mean over the cell's converged structures at that charge. The level is the Fermi level at which the lowest forms that were found at the two charges tie, wherever they lie in the cell. It's counted from that edge, so one in the gap is negative. Lengths, charges and harmonic wavenumbers are r²SCAN's. In, Ga and Zn count as bonded to O within 2.65, 2.35 and 2.5 Å, and to H within 2.45, 2.2 and 2.25. A bond to O is broken or made if it passes that by 0.15 Å on both sides.", "film's_making": "The film is modelled by 8 cubic, periodic and stoichiometric cells of 180 atoms, with no surface and no hydrogen of their own. A learned potential cooled each from a melt, at 10 K/ps from 1,900 to 700 K, at no pressure. r²SCAN relaxed the cells to zero pressure, though a cube keeps a shear stress of about 1 GPa, and aged them: it put a vacancy (neutral, and +2) or a proton at each O, or a hydride beside each metal atom, relaxed, undid that and relaxed again, and kept any form that was over 0.04 eV lower with no O–O or metal–metal bond. A wider search can still find lower ones. A sputtered or ALD film isn't made so, and its structure may differ.", "known_errors": "In six cells of different compositions, r²SCAN's search for the ionised vacancy went on with more starts at every O, about 65% more hops and a longer anneal at 1,000 K, which lowered the lowest site in two, by 0.05 and 0.15 eV (2 and 10% of the long-range barrier). None of those cells was of lowered density. A minimum that is nearer to several relaxed films than to the first takes the greatest of their gains, which may be too much. At the search's own sites every method takes r²SCAN's gain, which the lowest has in about a third of the cells. Some of a site's depth in a hybrid may be a gain of the film's that r²SCAN lacks. The remaining tests were of defects at single sites in such films. Forms in five compositions were relaxed again in cells eight times as large, in r²SCAN at the lower cutoff and with no new search. Some bare vacancies then gave their electrons to the band, and fell by 0.4 to 1.5 eV (30% of r²SCAN's gap or more), so the small cell can hold forms that a film wouldn't. They were all three neutral ones whose filled level lay within 0.3 eV of the conduction edge, three of 13 from there to 0.7, and seven of nine at +1 within 0.6, but none of 13 deeper forms. With electrons kept at the defect, 39 levels moved by 0.05 eV (root mean square; 4% of that gap), and 81 formation energies by 0.06, but 20 others, in which more than five atoms move over 0.5 Å, by 0.18 (15%). At the same structures, 16 r²SCAN levels differed in VASP by 0.04 eV, and 40 formation energies by 0.07 (root mean squares; 3 and 5% of the gap). From each method's conduction edge, 29 levels lay on average 0.57 eV higher in r²SCAN than in the RPA with G₀W₀'s edge, and 0.40 higher in HSE06 (19 and 14% of G₀W₀'s gap). DD-PBE0's and HISS's differed from the RPA's by 2 and 5% of it (root mean squares), though their gaps are 17% wider.", "lab_check": "We found no measured thermodynamic level or formation energy of this defect in an amorphous film, so those and their trends with composition are unchecked. In crystalline ZnO, each method makes the vacancy deep, with no stable +1 charge, as is observed. Its filled level's depth there was 32% (1.0 eV) less than its absorption peak's energy in HSE06, which misses our bar of 0.8 eV, and 9 to 11% less in DD-PBE0 and HISS. With no bar set, 53 neutral vacancies' filled levels in amorphous InGaZnO₄ were compared with the mean optical depths of states in two sorts of transistor, which were put down to vacancies only by comparison with DFT. On average HSE06's were 17 and 31% too shallow, DD-PBE0's 36 and 13% too deep, and HISS's within 15%. HSE06's gap of amorphous InGaZnO₄ is 21% under measured ones, and DD-PBE0's and HISS's are 8 to 9% over.", "cell": {"name": "cell 7", "atoms": "Ga72 O108", "side_Å": 12.8, "film's_density_g/cm³": 5.26, "defects_per_cm³": "5e+20"}, "table_in_r²SCAN": {"columns": "the O that was taken out and its metals; after a plain relaxation, the O whose place is vacant, the furthest move of an atom in Å and the energy; and the energy of the lowest minimum that was found with the first O's place vacant. Energies are in eV, over the table's lowest.", "rows": ["72 Ga3 72 0.9 0.96 0.19", "73 Ga3 73 1.0 2.70 2.64", "74 Ga3 74 1.5 2.91 2.91", "75 Ga2 75 1.4 1.87 1.87", "76 Ga3 76 0.8 2.00 2.00", "77 Ga3 77 1.4 1.27 1.26", "78 Ga3 99 2.4 0.46 1.78", "79 Ga3 116 2.4 1.07 none", "80 Ga3 148 1.9 0.77 1.05", "81 Ga3 98 1.7 2.06 2.39", "82 Ga3 82 1.4 3.04 3.04", "83 Ga3 83 1.2 1.58 1.58", "84 Ga4 84 1.0 1.52 0.88", "85 Ga3 85 1.6 1.75 1.75", "86 Ga3 86 1.1 1.23 0.34", "87 Ga3 87 1.2 3.07 2.48", "88 Ga3 88 0.8 2.53 2.53", "89 Ga3 89 1.2 2.55 2.25", "90 Ga3 90 0.8 0.82 0.59", "91 Ga3 91 1.3 2.33 2.33", "92 Ga3 92 1.1 2.51 1.68", "93 Ga3 93 0.5 1.85 1.80", "94 Ga3 94 0.8 1.91 1.91", "95 Ga3 95 0.5 0.87 0.56", "96 Ga3 95 2.1 1.13 3.25", "97 Ga3 97 0.7 1.45 1.45", "98 Ga3 98 1.2 1.74 1.66", "99 Ga3 95 1.3 0.60 0.40", "100 Ga3 145 1.8 1.59 4.26", "101 Ga3 101 1.2 1.73 1.73", "102 Ga3 102 0.8 2.89 2.68", "103 Ga3 103 0.9 1.94 1.94", "104 Ga3 161 2.1 2.74 3.38", "105 Ga3 105 1.1 3.05 2.68", "106 Ga3 106 0.9 3.00 3.00", "107 Ga3 163 1.8 3.18 2.60", "108 Ga3 108 1.2 2.07 2.04", "109 Ga3 109 1.3 2.48 2.44", "110 Ga3 110 1.6 1.16 0.83", "111 Ga3 111 0.7 1.64 1.25", "112 Ga3 112 1.0 2.14 2.14", "113 Ga3 113 1.0 3.03 3.03", "114 Ga3 84 2.3 0.88 4.30", "115 Ga3 115 0.6 1.85 1.85", "116 Ga3 116 0.8 1.28 0.20", "117 Ga3 117 1.0 1.79 1.79", "118 Ga4 118 0.7 1.44 1.41", "119 Ga3 119 0.7 3.58 2.92", "120 Ga3 167 1.8 0.34 none", "121 Ga4 121 1.6 1.34 1.34", "122 Ga3 122 1.2 2.95 2.95", "123 Ga3 123 1.2 2.10 2.10", "124 Ga3 124 1.0 2.70 2.28", "125 Ga3 125 0.9 1.94 1.51", "126 Ga3 126 1.0 2.25 2.05", "127 Ga3 127 0.9 1.95 1.76", "128 Ga3 148 2.4 0.77 2.99", "129 Ga3 129 0.8 2.81 2.81", "130 Ga3 167 1.9 1.46 none", "131 Ga3 131 1.0 1.86 1.71", "132 Ga3 132 1.3 1.27 1.11", "133 Ga3 133 2.1 1.96 1.79", "134 Ga3 134 1.2 2.60 2.60", "135 Ga3 135 0.5 1.65 1.65", "136 Ga3 136 1.1 1.93 1.93", "137 Ga3 137 0.7 1.89 1.89", "138 Ga3 138 1.5 1.78 1.75", "139 Ga3 139 1.1 2.51 2.02", "140 Ga3 140 1.3 1.26 0.89", "141 Ga3 78 1.5 1.91 none", "142 Ga3 142 1.3 2.70 2.00", "143 Ga3 143 0.9 2.41 1.83", "144 Ga3 144 1.4 3.28 3.28", "145 Ga4 145 0.7 1.83 1.59", "146 Ga3 146 1.0 1.73 0.83", "147 Ga3 147 0.9 1.93 1.74", "148 Ga3 148 1.6 0.36 0.36", "149 Ga3 149 1.2 0.27 0.00", "150 Ga3 150 1.6 3.03 1.50", "151 Ga3 151 0.9 3.20 2.76", "152 Ga3 152 1.1 1.36 1.36", "153 Ga3 153 0.8 1.99 1.84", "154 Ga3 154 1.4 2.79 1.83", "155 Ga4 155 0.6 2.52 2.52", "156 Ga3 149 2.2 1.13 1.26", "157 Ga3 99 1.5 2.48 1.42", "158 Ga3 158 1.4 1.88 1.78", "159 Ga3 159 1.1 2.53 2.04", "160 Ga3 160 0.8 1.99 1.84", "161 Ga3 161 1.4 1.63 1.63", "162 Ga2 162 0.8 2.09 2.01", "163 Ga3 163 1.9 2.11 2.11", "164 Ga3 164 1.0 2.08 2.08", "165 Ga3 165 0.8 1.95 1.95", "166 Ga3 136 1.5 2.75 2.18", "167 Ga3 167 0.5 1.26 0.25", "168 Ga3 168 1.3 2.36 2.36", "169 Ga3 99 1.9 0.46 1.20", "170 Ga3 170 0.9 1.39 1.16", "171 Ga3 171 1.0 3.71 3.71", "172 Ga3 172 1.0 3.34 3.00", "173 Ga3 173 0.5 2.56 1.83", "174 Ga4 174 0.6 2.13 1.98", "175 Ga3 132 1.5 1.11 1.71", "176 Ga4 176 1.1 1.84 1.84", "177 Ga3 177 1.2 2.30 1.87", "178 Ga3 178 0.8 2.64 2.62", "179 Ga3 90 2.8 0.82 none"], "after_a_plain_relaxation": {"mean_eV": 1.96, "standard_deviation_eV": 0.77, "mean_by_metals_eV": {"Ga4": "1.80 at 7 sites", "Ga3": "1.97 at 99 sites"}}}, "cell's_gap_eV": {"r²SCAN": 2.29, "HSE06": 3.44, "DD-PBE0": 4.74, "HISS": 4.49, "HSE06, relaxed": 3.46}, "lowest_at_charge_+2": [{"site": "O 149 (Ga3)", "its_metals_in_the_perfect_film_(and_how_many_O_each_has)": "Ga at 1.85 Å (5 O), Ga at 1.86 Å (5 O), Ga at 1.86 Å (4 O)", "film's_change": {"furthest_move": "O by 1.39 Å", "move_over_0.5_Å": "10 O and 6 Ga", "bonds_broken": "9 Ga–O", "bonds_made": "8 Ga–O"}, "atoms_within_3.5_Å_xyz": "Ga 0.28 -0.82 0.97; O 0.69 0.93 1.27; O -0.07 1.33 -1.62; Ga -0.09 2.12 0.14; O -1.41 -1.53 0.58; O 1.48 -1.63 -0.24; O -1.87 2.38 -0.03; Ga -1.84 1.16 -2.14; O 0.69 -1.55 2.61; O -2.85 -0.17 -1.28; Ga -2.30 -2.00 -1.08; O 3.11 0.98 -0.10; O -0.75 -2.57 -1.88; Ga 3.17 -0.87 -0.31; O -1.65 -0.23 3.03; Ga 0.79 -3.23 -1.04", "formation_energy_eV": {"r²SCAN": 2.86, "HSE06": 3.26, "DD-PBE0": 4.47, "HISS": 4.49, "HSE06, relaxed": 3.29}}, {"site": "O 149 (Ga3)", "its_metals_in_the_perfect_film_(and_how_many_O_each_has)": "Ga at 1.85 Å (5 O), Ga at 1.86 Å (5 O), Ga at 1.86 Å (4 O)", "film's_change": {"furthest_move": "O by 1.98 Å", "move_over_0.5_Å": "9 O and 4 Ga", "bonds_broken": "7 Ga–O", "bonds_made": "8 Ga–O"}, "formation_energy_eV": {"r²SCAN": 2.89}, "notes": ["Here or in a minimum beside it the film itself has relaxed for good, for which 0.48 eV, from the search, was added to every method's energy."]}], "lowest_at_charge_0,_from_226_starts": [{"site": "O 72 (Ga3)", "trapped_electrons": {"of_the_highest_filled_level": "Ga with 3 O has 23% (and gains 0.66 e), Ga with 4 O has 19% (and gains 0.55 e)", "closest_of_those_metals": "Ga–Ga at 2.40 Å, against 3.27 in the perfect film"}, "film's_change": {"furthest_move": "Ga by 1.37 Å", "move_over_0.5_Å": "1 Ga and 3 O", "bonds_broken": "2 Ga–O", "bonds_made": "1 Ga–O"}, "atoms_within_3.5_Å_xyz": "Ga -0.40 1.19 0.60; Ga 1.54 0.32 -0.53; O 0.59 -1.43 -1.47; O -1.74 0.13 1.41; Ga -0.96 -2.15 -0.86; O -2.09 -0.41 -1.37; O 2.52 -0.97 0.40; O 0.22 -2.79 0.60; O 0.51 2.10 1.95; O -1.39 2.62 -0.09; Ga -2.99 -0.53 0.23; O 2.11 0.44 -2.32; O 2.81 1.79 -0.20; Ga 0.95 -0.75 -3.12; Ga 2.00 -2.73 -0.09; O -2.46 -2.34 0.32", "formation_energy_eV": {"r²SCAN": 2.81, "HSE06": 2.65, "DD-PBE0": 2.75, "HSE06, relaxed": 2.65}, "notes": ["Here or in a minimum beside it the film itself has relaxed for good, for which 0.17 eV, from the search, was added to every method's energy."]}, {"site": "O 72 (Ga3)", "trapped_electrons": {"of_the_highest_filled_level": "Ga with 3 O has 23% (and gains 0.69 e), Ga with 4 O has 18% (and gains 0.52 e)", "closest_of_those_metals": "Ga–Ga at 2.43 Å, against 3.27 in the perfect film"}, "film's_change": {"furthest_move": "O by 0.53 Å", "move_over_0.5_Å": "1 O and 1 Ga", "bonds_made": "1 Ga–O"}, "atoms_within_3.5_Å_xyz": "Ga -0.41 1.17 0.59; Ga 1.46 0.20 -0.61; O 0.46 -1.42 -1.49; O -1.78 0.18 1.43; Ga -0.99 -2.19 -0.72; O -2.24 -0.47 -1.36; O 2.50 -1.02 0.34; O 0.22 -2.80 0.65; O 0.50 2.10 1.93; O -1.40 2.61 -0.12; Ga -3.05 -0.50 0.28; O 2.07 0.28 -2.41; O 2.70 1.75 -0.42; Ga 0.79 -0.82 -3.18; O -2.51 -2.31 0.44; Ga 2.00 -2.80 -0.06", "formation_energy_eV": {"r²SCAN": 2.82, "HSE06": 2.63, "DD-PBE0": 2.72, "HISS": 2.96, "HSE06, relaxed": 2.63}}], "level_(+2/0)_from_the_conduction_edge_eV": {"r²SCAN": -0.03, "HSE06": -0.23, "DD-PBE0": -0.73, "HISS": -0.52, "HSE06, relaxed": -0.26}, "methods_agree_on_its_sign": true, "notes": ["The defect was undone at 40 minima of charge +2, and gains of up to 1.43 eV were added back at 109 of all 665.", "In the search's r²SCAN a refused minimum lay 0.14 eV (9% of the long-range barrier) under the lowest site, in a film that had relaxed for good, with the gain that was then known added back. It wasn't kept, as its own or a neighbouring minimum's test found a still lower film, though it may not have taken all that gain."], "run_times": ["rough r²SCAN relaxations of a search, in our DFT code, 103 runs (179 atoms): 91 to 916 s each on 8 vCPUs (AMD EPYC, Intel Xeon).", "relaxations with a learned potential, and not DFT, 2 runs (179 atoms): 53 to 62 s each on one shared H100.", "rough r²SCAN relaxations of a search, in our DFT code, 38 runs (179 to 180 atoms): 11 to 100 s each on one H200.", "anneals by molecular dynamics, and relaxations with a learned potential, and not DFT, 2 runs (179 atoms): 512 to 514 s each on one shared H100.", "r²SCAN single points at the search's sites, with the search for lower states, in our DFT code, 8 runs (179 atoms): 11 to 110 s each on one H200.", "r²SCAN relaxation and single point, in our DFT code, 9 runs (179 to 180 atoms): 11 to 17 s each on one H200.", "single points in HSE06, DD-PBE0, HISS, with the search for lower states, in our DFT code, 11 runs (179 to 180 atoms): 38 to 52 s each on one H200.", "HSE06 relaxation and single point, in our DFT code, 9 runs (179 to 180 atoms): 19 to 29 s each on one H200.", "single points in r²SCAN, HSE06, DD-PBE0, HISS, with the search for lower states, in our DFT code (180 atoms): 116 s on one H200.", "single points in HSE06, with the search for lower states, in our DFT code (180 atoms): 36 s on one H200.", "the whole cell's rough r²SCAN force constants, by finite differences, in our DFT code, 8 runs (179 atoms): 108 to 138 s each on one H200.", "r²SCAN saddle search and single point, in our DFT code, 2 runs (179 atoms): 16 s each on one H200.", "HSE06 saddle search and single point, in our DFT code, 2 runs (179 atoms): 29 to 31 s each on one H200.", "the molecule O₂ in each method, in our DFT code (2 atoms): 46 s on one H200."]}